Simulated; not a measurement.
{"material": "amorphous Sc₄₆Al₃₃La₂₁ oxide", "nominal_atomic_percent": {"Al": 13.2, "La": 8.4, "O": 60.0, "Sc": 18.4}, "how_its_cells_were_made": "The learned potential PET-MAD-S 1.6 cooled 6 melts of about 100 atoms (starting temperature 3600 to 3900 K) at 78 to 86 K/ps, with its pressure corrected to DFT's, to 45% of their starting temperature, and then to 300 K in a few ps. VASP, in r²SCAN+rVV10 without spin, then relaxed each glass's atoms and volume at 0 K. Springs kept the hot anions from pairing. So fast a quench leaves more disorder than a real glass has, and the composition may really crystallise or unmix.", "cell": "Number 3 of 6. One cell's values scatter about the glass's.", "atoms_in_the_cell": {"Al": 14, "La": 8, "O": 60, "Sc": 18}, "structure": {"method": "A learned potential's quench, last relaxed in r²SCAN+rVV10 by our DFT code.", "cubic_cell_side_angstrom": 10.697, "positions_angstrom": {"Al": [[1.23, 8.03, 7.69], [9.32, 9.8, 8.26], [10.04, 7.42, 10.44], [3.5, 8.27, 6.09], [4.74, 6.33, 4.49], [8.09, 1.75, 9.39], [4.19, 5.44, 7.52], [1.91, 8.46, 4.02], [2.8, 2.52, 2.52], [5.51, 4.42, 2.78], [3.22, 3.82, 4.94], [10.31, 3.08, 2.92], [1.88, 6.33, 10.08], [6.95, 7.87, 3.42]], "La": [[6.07, 3.11, 6.49], [4.69, 4.85, 10.56], [4.28, 10.65, 3.94], [2.18, 0.4, 7.35], [0.43, 2.46, 10.39], [10.01, 2.52, 6.01], [9.16, 5.27, 8.17], [4.15, 1.43, 10.26]], "O": [[4.25, 3.43, 1.95], [0.09, 9.36, 7.34], [10.46, 6.29, 1.2], [2.08, 4.81, 4.14], [0.2, 9.18, 4.01], [8.77, 9.99, 2.54], [7.52, 8.91, 0.55], [8.54, 6.31, 10.29], [2.73, 5.86, 0.93], [5.64, 8.8, 2.68], [0.35, 4.67, 6.77], [6.64, 4.26, 1.08], [0.57, 7.21, 9.11], [5.47, 4.55, 8.3], [6.93, 1.59, 8.12], [1.64, 7.31, 6.15], [3.05, 5.91, 8.76], [5.21, 7.18, 10.52], [6.28, 0.94, 2.72], [2.9, 3.16, 9.7], [2.87, 8.73, 7.81], [4.32, 0.82, 7.93], [9.41, 0.54, 9.27], [2.11, 0.3, 9.77], [2.52, 9.7, 5.27], [9.46, 6.87, 5.44], [8.87, 1.9, 3.34], [3.52, 7.58, 4.33], [4.58, 9.88, 0.3], [6.23, 0.98, 5.48], [7.1, 4.0, 3.48], [0.54, 2.04, 4.11], [7.45, 1.17, 0.28], [4.56, 6.74, 6.43], [8.16, 4.1, 6.2], [10.01, 4.6, 3.85], [6.49, 6.71, 4.73], [0.13, 0.61, 1.3], [8.21, 6.81, 2.72], [2.55, 8.09, 10.64], [5.04, 9.28, 5.95], [3.34, 4.07, 6.69], [7.66, 8.95, 4.64], [0.98, 7.01, 3.4], [5.87, 8.9, 8.45], [9.12, 8.63, 9.49], [4.8, 4.53, 4.57], [3.3, 2.21, 4.26], [5.01, 6.14, 2.62], [2.66, 9.12, 2.5], [7.42, 6.77, 7.83], [2.94, 0.99, 1.7], [1.25, 3.32, 1.98], [8.04, 9.54, 7.1], [0.88, 2.25, 7.78], [9.36, 3.45, 1.4], [10.63, 8.75, 0.85], [9.42, 0.31, 5.28], [0.79, 4.8, 9.72], [8.99, 3.22, 9.24]], "Sc": [[10.42, 0.35, 3.35], [1.8, 4.05, 8.13], [4.12, 8.62, 9.47], [7.67, 0.32, 4.18], [1.35, 5.38, 2.25], [6.01, 10.63, 7.28], [7.1, 7.73, 9.64], [4.01, 7.72, 1.63], [8.22, 5.35, 4.57], [0.59, 5.86, 5.17], [1.82, 10.01, 0.83], [10.01, 7.9, 2.6], [7.5, 2.49, 1.96], [9.18, 10.16, 0.5], [9.5, 8.97, 5.6], [6.31, 10.17, 1.28], [6.61, 7.93, 6.5], [8.51, 5.27, 1.28]]}}, "density": {"method": "The volume that VASP's r²SCAN+rVV10 gave after the learned potential's quench.", "known_error": "It was 4% from the measured density (root mean square) in 45 oxide glasses and dense films.", "g_per_cm3": 4.42}, "thermal_conductivity": {"method": "Calculated by the harmonic theory of Allen and Feldman, in r²SCAN+rVV10 without spin, by our plane-wave PAW DFT code. That relaxed the cell's atoms again at its volume, to 0.003 eV/Å, and found its force constants by perturbation theory, at 500 eV and Γ. They were interpolated to 4×4×4 wavevectors, with the long-ranged forces of the Born charges. A mode's diffusivity sums its couplings to the others by the heat flux, and we gave that sum's delta function a Gaussian's standard deviation of 1.2 meV, which is four spacings of the lower half of the modes. The modes have Bose–Einstein statistics, and the structure is frozen at every temperature. Anharmonicity, the long free paths of sound waves, any electrons' heat and a film's interfaces are left out.", "known_error": "It usually reads low, and it failed its check on films. For about 55 bulk oxide glasses at room temperature, it gave a median 0.8 of the measured value, and 0.65 to 1.1 for eight in ten. About a quarter of those were measured as diffusivities, which we multiplied by our own heat capacities. For 19 oxide and nitride films the median was 0.8 too, but that range was 0.5 to 1.6, and it predicted the changes between one laboratory's films no better than assuming none. In–Zn and In–Ga–Zn oxides read 0.45 to 0.75, and no oxide of Hf or Zr could be checked. Other temperatures are nearly unchecked, and the cold values can be much lower still, as Si₃N₄'s was at 100 K.", "at_300_k_w_per_m_k": 1.09, "along_x_y_and_z_at_300_k_w_per_m_k": [1.09, 1.05, 1.12], "by_temperature_w_per_m_k": {"100 K": 0.461, "150 K": 0.7, "200 K": 0.876, "250 K": 1.0, "300 K": 1.09, "400 K": 1.19, "500 K": 1.25, "600 K": 1.29}}, "dielectric_response": {"method": "Perturbation theory in r²SCAN+rVV10 by our DFT code, on a shifted 2×2×2 mesh, with the ions' part from the harmonic modes at Γ. One soft mode can dominate that part in a cell.", "known_error": "These weren't themselves checked against measurements. In 356 oxide cells both constants were a median 2% above those of a method in VASP, whose static constant erred by about 25% against measured oxides. That one was 1.6 to 1.8 times too high for five of nine films with much La or Zr, and only 0.4 to 0.6 of the four highest measured constants, those of Nb₂O₅, SrTa₂O₆, LaLuO₃ and a bismuth borate.", "electronic_dielectric_constant": 3.91, "static_dielectric_constant": 19.8, "mean_born_charges_e": {"Al": 2.87, "La": 4.12, "O": -2.31, "Sc": 3.63}}, "run_times": ["r²SCAN+rVV10 relaxation, perturbation theory with a field and Allen–Feldman sums in our DFT code (100 atoms): 376 s on 16 vCPUs (AMD EPYC)."]}